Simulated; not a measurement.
{"formula": "Hg2ZnS3", "space_group": "P3m1", "property": "vacancy", "of": {"defect": "Zn vacancy", "charge": 0}, "method": {"name": "r²SCAN supercell, relaxed in a fixed cell", "program": "dft", "known_error": "In 25 pure metals the vacancy's energy was 0.3 eV from the measured one on average and up to 1.1 eV off, and five vacancies other than O's in compounds with a gap were 0.2 to 1.1 eV too low; no alloy or metallic compound was checked, and of magnetic compounds only two oxides, whose O vacancies were 0.3 and 0.9 eV too high."}, "notes": ["It is in a supercell of 72 atoms that repeats every 10.1 Å.", "In the compound the chemical potential of Zn is at most its element's, and wherever it is lower, the vacancy costs less by as much.", "This functional tends to spread holes that may really be localised, with a distortion and a deep level, and no starting structure was made to localise a single one.", "Only the neutral defect was calculated, though in a crystal with a gap a charged one may cost less.", "The values leave out spin–orbit coupling."], "caution": "Some of these results are doubtful; see the notes after them.", "values": {"formation_energy_with_its_atom_put_in_its_element_eV": 3.34, "the_same_with_no_atom_moved_eV": 3.98, "element_as": "hcp Zn (space group P6_3/mmc)", "change_of_net_moment_muB": 0.0}, "structure": {"cell": {"a": 4.041, "c": 10.07}, "sites": [["Hg", "1a", 0, 0, 0], ["Hg", "1b", "1/3", "2/3", 0.3522], ["Zn", "1c", "2/3", "1/3", 0.67], ["S", "1a", 0, 0, 0.2503], ["S", "1b", "1/3", "2/3", 0.6041], ["S", "1c", "2/3", "1/3", 0.9]], "relaxed_in": "r²SCAN", "starting_structure": "a calculated one from the Alexandria database"}, "ground_state": {"method": "r²SCAN", "program": "dft", "energy_above_hull_meV_per_atom": 55, "magnetic_order": "none"}, "notes_on_the_results": {"notes": ["Relaxing moves the nearest atoms: 4 S by between 0.25 Å inwards and 0.17 Å outwards.", "The crystal's gap in r²SCAN is 0.38 eV, and the vacancy leaves 2.0 holes in the valence band or near it. Electrons or holes crowd the band of so small a cell, and an estimate of that, 0.21 eV, has been taken off the energy. Even so, the vacancy's energy can lie 0.5 eV from a lone one's.", "A learned potential (PET-OMat) gave DFT its first guess. It also pushed the atoms around this vacancy to look for other minima, and the lowest that it reached in that way led DFT to a higher form. Two further starting structures for DFT had a new bond between two of the vacancy's anions. Those gave no clearly lower form. Also relaxed: the same site from a pushed guess, 0.11 eV higher, but 0.10 eV lower without our estimates for crowded bands (its largest move is S's 1.41 Å and its shortest new contact is S–S at 2.10 Å); the same site from a starting structure with bonded anions, 0.48 eV higher (its largest move is S's 1.07 Å and its shortest new contact is S–S at 2.10 Å). A hybrid might put the form with bonded anions lowest, since a functional without exact exchange favours holes that are spread out. HSE with 34.5% exact exchange and spin–orbit coupling puts the Te–Te pair of CdTe's Cd vacancy 0.52 eV under the tetrahedral form (Kavanagh et al., arXiv:2103.00984).", "The remaining notes are on the crystal's structure and ground state.", "In r²SCAN, a gap as narrow as this crystal's is often half the real one, or less."]}, "run_times": {"this_property": ["The learned potential PET-OMat, relaxations of a supercell with a vacancy (71 atoms, 1 defect position): 28 s on 16 vCPUs (AMD EPYC).", "r²SCAN relaxation in a fixed cell, 5 runs (12 k-points): from 20 s (71 atoms, 4 steps) to 3.0 min (71 atoms, 10 steps) on 16 vCPUs, summing to 8.5 min.", "r²SCAN single point, 11 runs (71 atoms): from 36 s (12 k-points) to 2.8 min (12 k-points, spin-polarised) on 16 vCPUs (Intel Xeon), summing to 20 min.", "r²SCAN single point, 2 runs (6 atoms): 6 s (144 k-points) and 16 s (432 k-points) on 4 vCPUs (Intel Xeon).", "Together these used 7.9 vCPU-hours.", "Its runs, timed or not, include those on the perfect crystal, but not any shared ones behind its element's energy."]}}